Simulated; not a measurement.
{"formula": "KRhHfS3", "space_group": "P2_1/m", "property": "band gap", "method": {"name": "HSE06, without phonons or spin–orbit coupling", "program": "dft", "known_error": "In our tests HSE06 closed several narrow gaps, of up to 0.3 eV, and an optical one of 0.75 eV. A zero can also be false where the real crystal has a lower symmetry."}, "notes": ["The calculation keeps the crystal's symmetry, so it could miss a gap that needs orbitals or charges to order, or atoms to pair."], "structure": {"cell": {"a": 8.465, "b": 3.672, "c": 9.197, "beta": 109.97}, "sites": [["K", "2e", 0.2149, 0.25, 0.2454], ["Rh", "2e", 0.0958, 0.25, 0.5921], ["Hf", "2e", 0.6807, 0.25, 0.1628], ["S", "2e", 0.122, 0.25, 0.8615], ["S", "2e", 0.5415, 0.25, 0.8584], ["S", "2e", 0.7599, 0.25, 0.4507]], "relaxed_in": "r²SCAN", "starting_structure": "a calculated one from the Alexandria database"}, "values": {"band_gap_eV": 0.0}, "ground_state": {"method": "r²SCAN", "program": "dft", "energy_above_hull_meV_per_atom": 54, "band_gap_eV": 0.0, "band_gap_with_spin_orbit_eV": 0.0, "magnetic_order": "none"}, "run_times": {"this_property": ["HSE06 single point with band energies (12 atoms, 70 k-points, bands at 10 k-points): 58 s on 16 vCPUs (Intel Xeon).", "HSE06 single point (12 atoms, 70 k-points): 43 s on 16 vCPUs (Intel Xeon).", "Together these used 27 vCPU-minutes."]}}